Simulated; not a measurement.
{"formula": "Pd6AlSn", "space_group": "P4/mmm", "property": "orbital make-up of the electronic states", "method": {"name": "r²SCAN, with Löwdin's projections of the states", "program": "our DFT code", "known_error": "In our tests on 61 crystals, our DFT code and VASP agreed within 0.05 eV on a centre and 1 point on a share nine times in ten, but another choice of orbitals often changes a share by 10 to 60% of itself, and typically moves a centre by 0.1 eV, or by 0.3 for an early metal's d and 0.7 for a metal's p."}, "notes": ["Our DFT code projects the states on free atoms' orbitals, made orthogonal by Löwdin's method, and our own script averages over energy, so counts and shares are approximate.", "A shell's centre is the mean energy of the middle 80% of its filled states, over all its element's atoms, and its marks are the means around their 10% and 90% points. Its count includes its share of the bonds, so a formally empty shell has one too.", "Energies are from the Fermi level, and states are counted down to −12 eV, or −17 for Al 3p, Sn 5s and Sn 5p. A shell may have gaps between its marks, so its centre is a mean and needn't be a level. Weight in a distant band can pull a mark far out, and the centre too.", "Densities of states are of both spins, and are converged to about 5%, except beside narrow peaks and in dips. Those at the Fermi level are averaged over about 0.1 eV, so beside a steep edge they take in its tail.", "The rest of the states lies in shells that aren't named, such as most elements' outer s, or in no orbital, as between the atoms. Most metals' empty p shells aren't projected on, so their neighbours' counts and shares take in part of that weight.", "These states are calculated without spin–orbit coupling, which would split Sn 5p."], "structure": {"cell": {"a": 3.951, "c": 7.827}, "sites": [["Pd", "1a", 0, 0, 0], ["Pd", "1b", 0, 0, 0.5], ["Pd", "4i", 0, 0.5, 0.2398], ["Al", "1c", 0.5, 0.5, 0], ["Sn", "1d", 0.5, 0.5, 0.5]], "relaxed_in": "r²SCAN", "starting_structure": "a calculated one from the Alexandria database"}, "values": {"filled_shells": {"Pd 4d": {"electrons_per_atom": 9.3, "centre_eV": -2.73, "lower_mark_eV": -4.7, "upper_mark_eV": -0.9}, "Al 3p": {"electrons_per_atom": 1.9, "centre_eV": -3.86, "lower_mark_eV": -5.8, "upper_mark_eV": -1.3}, "Sn 5s": {"electrons_per_atom": 1.4, "centre_eV": -7.42, "lower_mark_eV": -9.5, "upper_mark_eV": -0.7}, "Sn 5p": {"electrons_per_atom": 2.4, "centre_eV": -4.21, "lower_mark_eV": -5.9, "upper_mark_eV": -1.4}}, "states_at_the_fermi_level_per_eV_per_atom": 0.65, "mean_states_per_eV_per_atom_in_ranges_from_the_fermi_level": {"−1.5 to 0 eV": 1.19, "−0.3 to 0 eV": 0.93, "0 to 0.3 eV": 0.37, "0 to 1.5 eV": 0.27}, "shares_at_the_fermi_level_percent": {"Pd 4d": 76, "Sn 5p": 5, "Al 3p": 3, "Sn 5s": 3, "the rest": 14}, "states_at_the_fermi_level_per_eV_per_atom_of_its_element": {"Pd 4d": 0.66, "Al 3p": 0.16, "Sn 5s": 0.14, "Sn 5p": 0.24}}, "ground_state": {"method": "r²SCAN", "program": "our DFT code", "energy_above_hull_meV_per_atom": 32, "magnetic_order": "none"}, "notes_on_the_results": {"notes": ["Within 1.5 eV of the Fermi level the density of states, per eV and atom and averaged over about 0.1 eV, is highest (1.86) at −1.20 eV. Within 1.5 eV of the Fermi level it is lowest (0.095) at +0.60 eV."]}, "run_times": {"this_property": ["Our DFT code, r²SCAN single point with density of states (8 atoms, 405 k-points, 2,601-point k-mesh for the density of states): 14 s on 16 vCPUs (AMD EPYC)."]}}